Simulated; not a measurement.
{"formula": "CaAl4O7", "space_group": "Pmn2_1", "property": "refractive index and optical absorption", "method": {"name": "r²SCAN by independent particles, moved to HSE06's gap, without excitons, local fields, phonons or spin–orbit coupling", "program": "dft", "known_error": "In our tests on 54 crystals with direct gaps over 1.2 eV, it missed the refractive index measured below the gap by 3% on average, while Abbe numbers were about a quarter too high, and absorption near the edge was often only half the measured."}, "notes": ["The remaining notes are on the crystal's structure and ground state.", "The gap in r²SCAN is typically 20 to 30% too narrow, by our tests."], "values": {"refractive_index_at_long_wavelengths": 1.59, "electronic_permittivity": 2.53, "refractive_index_at_589_nm": 1.61, "refractive_index_at_589_nm_by_polarisation": {"along a": 1.61, "along b": 1.61, "along c": 1.6}, "birefringence_at_long_wavelengths": 0.013, "birefringence_at_589_nm": 0.014, "abbe_number": 57, "onset_of_direct_absorption_at_1_per_μm_eV": 5.98, "onset_above_band_gap_eV": 0.4, "onset_of_direct_absorption_at_10_per_μm_eV": 6.92, "direct_absorption_at_589_nm_per_μm": 0, "efficiency_of_an_ideal_solar_cell_0.5_μm_thick_by_direct_absorption_percent": 0.0}, "measured": ["Measured on CaAl4O7 (C2/c): refractive index 1.64 (single crystal, approximate, 0.4% Nd).", "Measured on CaAl4O7 (monoclinic, C2/c): size of the birefringence 0.035 (single crystal, at 589 nm)."], "structure": {"cell": {"a": 12.684, "b": 5.12, "c": 4.906}, "sites": [["Ca", "2a", 0, 0.1583, 0], ["Al", "4b", 0.1191, 0.6723, 0.3609], ["Al", "4b", 0.2487, 0.1747, 0.3476], ["O", "2a", 0, 0.7952, 0.2428], ["O", "4b", 0.1323, 0.3427, 0.2716], ["O", "4b", 0.1339, 0.7286, 0.706], ["O", "4b", 0.2233, 0.8588, 0.2026]], "relaxed_in": "r²SCAN", "starting_structure": "a calculated one from the Alexandria database"}, "ground_state": {"method": "r²SCAN", "program": "dft", "energy_above_hull_meV_per_atom": 113, "magnetic_order": "none"}, "notes_on_the_results": {"notes": ["Every transition is moved up by 1.01 eV, which makes the least direct gap 5.83 eV, as in HSE06. The band gap in HSE06 is 5.57 eV, and without phonons nothing is absorbed between the two.", "The transition across r²SCAN's least direct gap, at Γ, is weak: its Kane energy 2|p|²/m is 0.54 eV, as a mean over polarisations (0.00 along a, 0.53 along b and 1.1 along c). That is summed over the 2 transitions within about 0.03 eV of the lowest. The first transition at that point whose mean Kane energy is 1 eV or more lies 0.55 eV higher.", "Some polarisation reaches 1 per μm at 5.94 eV, and at 6.14 eV all of them do, a spread of 0.19 eV. By axis, it is first reached at 5.96 eV along a, 6.14 eV along b and 5.94 eV along c.", "Up to 13 eV, the mean ε₂, smoothed by 0.1 eV, has peaks of 2.2 at 8.9 eV and 2.4 at 11.0 eV.", "The onsets share the error of HSE06's gap. In our tests on crystals other than halides to which it gave 4 to 6 eV, HSE06 missed 14 measured band gaps by 0.4 eV on average, nearly always too narrow, and 28 edges of absorption by as much, either way.", "The remaining notes are on the crystal's structure and ground state.", "Another structure of this formula, a measured one (COD 3500014) in space group C2/c, lies 110 meV per atom below the crystal."]}, "run_times": {"this_property": ["HSE06 single point with band energies (24 atoms, 18 k-points, bands at 6 k-points): 19 s on 16 vCPUs (AMD EPYC).", "r²SCAN single point with independent-particle optics, 2 runs (24 atoms, 60 k-points): 21 s (1 k-point for the optics, 55 empty bands) and 4.1 min (80 empty bands, k·p interpolation between the k-points) on 4 vCPUs (AMD EPYC).", "Together these used 23 vCPU-minutes."]}}